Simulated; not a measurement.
{"formula": "MgRh14Cu", "space_group": "P4/mmm", "property": "Bader charges", "method": {"name": "r²SCAN, with Bader's analysis of the density", "program": "our DFT code", "known_error": "In our tests on over 100 crystals, our DFT code's and VASP's mean charges of an element differed by 0.01 e in the median, and by about 0.3 e at most, in perchlorates, where our DFT code's match a calculation with all the electrons."}, "notes": ["Sites are numbered by element in the order of the structure's list, and are given only where an element's atoms differ by 0.05 e or more.", "A Bader charge is not an oxidation state: in a salt it's usually smaller, and in an alloy it also counts how the atoms share the space.", "Our own script averages the atoms' charges, and gives any maximum of the density on a bond between two like atoms of a non-metal or metalloid to those atoms.", "Electrons between the atoms, as in an electride, count as an atom's unless the density has a maximum there."], "caution": "The crystal's structure or ground state is in some doubt; see the notes after the results.", "structure": {"cell": {"a": 5.371, "c": 7.618}, "sites": [["Mg", "1a", 0, 0, 0], ["Rh", "1b", 0, 0, 0.5], ["Rh", "1d", 0.5, 0.5, 0.5], ["Rh", "2e", 0, 0.5, 0.5], ["Rh", "2f", 0, 0.5, 0], ["Rh", "8r", 0.2519, 0.2519, 0.2533], ["Cu", "1c", 0.5, 0.5, 0]], "relaxed_in": "r²SCAN", "starting_structure": "a calculated one from the Alexandria database"}, "values": {"mean_charges_e": {"Mg": 1.61, "Rh": -0.13, "Cu": 0.25}, "charges_of_unlike_sites_e": {"Rh1": 0.04, "Rh2": 0.06, "Rh3": -0.01, "Rh4": -0.32, "Rh5": -0.16}, "mean_basin_volumes_Å3": {"Mg": 4.8, "Rh": 14.6, "Cu": 10.7}}, "ground_state": {"method": "r²SCAN", "program": "our DFT code", "energy_above_hull_meV_per_atom": 45, "magnetic_order": "ferromagnetic", "kind_of_order_is_decided_in_this_method": false}, "notes_on_the_results": {"notes": ["The remaining notes are on the crystal's structure and ground state.", "The magnetic order is undecided, since the lowest states are too close to rank with confidence. DFT often gives a metal weak moments that the real one lacks, so this one's may not be real."]}, "run_times": {"this_property": ["Our DFT code, r²SCAN single point with Bader charges (16 atoms, 972 k-points, spin-polarised): 2.4 min on 16 vCPUs (Intel Xeon)."]}}